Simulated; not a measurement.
{"formula": "Sr8Cr3N8", "space_group": "C2/m", "property": "relaxed structure and formation energy", "method": {"name": "r²SCAN", "program": "dft", "known_error": "On compounds other than oxides and halides in our tests, it missed measured formation enthalpies by 0.06 eV per atom and volumes by 1.6% on average. Its competing phases and elements may have used any of our builds. Put on one zero, their energies agreed within 0.13 meV per atom in nine of ten, but about one magnetic run in fifty ended in another state."}, "notes": ["A learned potential took the relaxation's first steps, and DFT finished it. No distortion of lower symmetry was looked for, except any that an order of spins or orbitals brings, so the crystal may be unstable against one.", "The hull is built from a list of measured and predicted phases of these elements, in the same method. Most of those were relaxed by a learned potential and then loosely by DFT, which in a few left the potential's cell as it was.", "In our tests the cohesive energies of 22 transition metals missed by 0.4 eV per atom on average, and a compound carries its elements' errors in proportion.", "A label such as Sr1 counts that element's sites, in the structure's order.", "The formation energy is relative to fcc Sr (ferromagnetic in r²SCAN, unlike the real metal; the moments lower that metal by about 8 meV per Sr atom), antiferromagnetic bcc Cr and N₂ molecules.", "Our list of phases has no other structure of this formula, so none was compared.", "The relaxed crystal is itself among the listed phases, one from the Materials Project.", "Its gap is called direct or indirect in the zone of the magnetic cell, which is 4 times as large as the crystal's primitive cell and folds its bands.", "r²SCAN can choose the wrong magnetic order, or give one to a crystal that really has none.", "r²SCAN puts the magnetic metals Cr, Fe and Co too low in energy beside many of their compounds, so this crystal's energy above the hull may be too high."], "caution": "Some of these results are doubtful; see the notes after them.", "values": {"formation_energy_eV_per_atom": -0.907, "energy_above_hull_meV_per_atom": 58, "cohesive_energy_eV_per_atom": 4.23, "band_gap_eV": 0.2, "gap_is_direct": true, "least_direct_gap_eV": 0.2, "density_g_per_cm3": 4.39, "volume_Å3_per_atom": 19.3, "magnetic_order": "antiferromagnetic", "kind_of_order_is_decided_in_this_method": true, "net_moment_μB_per_formula_unit": 0.0, "dimensions_of_bonding": 3, "is_polar": false, "nearest_neighbours_Å": {"Cr–N": 1.7, "Sr–N": 2.53}, "neighbours": {"Sr1": "5 N (4 at 2.53 to 2.86 and 1 at 3.27 Å) [distorted SrN₅ square pyramid]", "Sr2": "5 N at 2.63 to 2.76 Å [distorted SrN₅ square pyramid]", "Sr3 and Sr4": "5 N at 2.66 to 2.90 Å", "Cr1": "2 N at 1.78 Å (180° apart)", "Cr2": "3 N (1 at 1.70, 1 at 1.72 and 1 at 1.73 Å) [CrN₃ trigonal plane]", "N1": "1 Cr at 1.78 Å and 5 Sr (4 at 2.53 to 2.66 and 1 at 3.27 Å)", "N2, N3 and N4": "1 Cr at 1.70 to 1.73 Å and 5 Sr at 2.67 to 2.90 Å"}, "shortest_distances_of_other_pairs_Å": {"Sr–Cr": 3.12, "Sr–Sr": 3.58}, "lowest_mixture_of_other_formulas": [{"formula": "Sr3CrN3", "space_group": "P6_3/m", "share_of_atoms": 0.983, "formation_energy_eV_per_atom": -0.982, "structure_is_from": "the Materials Project"}, {"formula": "Cr", "share_of_atoms": 0.018}], "energy_above_that_mixture_meV_per_atom": 58}, "structure": {"cell": {"a": 19.042, "b": 5.301, "c": 7.594, "beta": 106.91}, "sites": [["Sr", "4i", 0.0975, 0, 0.4498], ["Sr", "4i", 0.1669, 0, 0.9691], ["Sr", "4i", 0.3027, 0, 0.6997], ["Sr", "4i", 0.4696, 0, 0.23], ["Cr", "2a", 0, 0, 0], ["Cr", "4i", 0.3126, 0, 0.2972], ["N", "4i", 0.026, 0, 0.7926], ["N", "4i", 0.2274, 0, 0.3332], ["N", "4i", 0.3182, 0, 0.0779], ["N", "4i", 0.3916, 0, 0.4813]], "relaxed_in": "r²SCAN", "before_relaxation": {"source": "a calculated one from the Materials Project", "space_group": "C2/m", "cell": {"a": 19.102, "b": 5.346, "c": 7.61, "beta": 106.61}, "sites": [["Sr", "4i", 0.0974, 0, 0.4524], ["Sr", "4i", 0.1665, 0, 0.9691], ["Sr", "4i", 0.3015, 0, 0.6986], ["Sr", "4i", 0.4704, 0, 0.23], ["Cr", "2a", 0, 0, 0], ["Cr", "4i", 0.313, 0, 0.2968], ["N", "4i", 0.0255, 0, 0.7912], ["N", "4i", 0.2271, 0, 0.3324], ["N", "4i", 0.3202, 0, 0.0759], ["N", "4i", 0.3922, 0, 0.4843]]}}, "notes_on_the_results": {"notes": ["Through its 5 N, Sr1 shares edges with 7 Sr, and corners with 6 Sr (Sr–N–Sr 79 to 165°) and 5 Cr. Through their 5 N, Sr2 and Sr3 each share edges with 6 Sr and 1 Cr, and corners with 8 Sr (Sr–N–Sr 79 to 174°) and 3 Cr. Through its 5 N, Sr4 shares edges with 7 Sr and 1 Cr, and corners with 6 Sr (Sr–N–Sr 98 to 174°) and 3 Cr. Through its 2 N, Cr1 shares corners with 10 Sr. Through its 3 N, Cr2 shares edges with 3 Sr, and corners with 9 Sr.", "In its magnetic order, a distortion shifts atoms by up to 0.02 Å, which is averaged out in the structure that is given.", "Calculated moments can open a gap as narrow as this crystal's in one that is really a metal, as r²SCAN's do in TaSe₂, though a real gap may also be wider."]}, "run_times": {"relaxation_and_ground_state": ["The learned potential PET-OMat, first guess at the structure, which DFT may not use (19 atoms): 6 s on 4 vCPUs (AMD EPYC).", "r²SCAN single point (19 atoms, 36 k-points, spin-polarised): 33 s on 4 vCPUs (AMD EPYC).", "r²SCAN single point, 24 runs: from 10 s (19 atoms, 120 k-points, light settings) to 4.7 min (76 atoms, 96 k-points, spin-polarised) on 16 vCPUs, summing to 19 min.", "r²SCAN relaxation, 3 runs (spin-polarised): from 30 s (38 atoms, 60 k-points, 4 steps) to 2.1 min (76 atoms, 18 k-points, 5 steps) on 16 vCPUs (AMD EPYC), summing to 3.3 min.", "r²SCAN single point with band energies, 3 runs (76 atoms, 96 k-points, spin-polarised): from 5.7 min (bands at 24 k-points) to 7.0 min (bands at 30 k-points) on 16 vCPUs, summing to 19 min.", "Together these used 11 vCPU-hours."]}}